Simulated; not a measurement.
{"formula": "CdSn2O2Br2", "space_group": "C2/m", "property": "relaxed structure and formation energy", "method": {"name": "r²SCAN+rVV10", "program": "dft", "known_error": "On layered crystals in our tests, it missed measured formation enthalpies by 0.08 eV per atom and volumes by 1.9% on average. Its competing phases and elements may have used any of our builds. Put on one zero, their energies agreed within 0.13 meV per atom in nine of ten, but about one magnetic run in fifty ended in another state."}, "notes": ["A learned potential took the relaxation's first steps, and DFT finished it. No distortion of lower symmetry was looked for, except any that an order of spins or orbitals brings, so the crystal may be unstable against one.", "The values with spin–orbit coupling rest on a further run, with no atom moved. All the others leave it out.", "The hull is built from a list of measured and predicted phases of these elements, in the same method. Most of those were relaxed by a learned potential and then loosely by DFT, which in a few left the potential's cell as it was.", "Our list of phases has no other structure of this formula, so none was compared.", "The gap of an oxide of Zn, Cd, In or tetravalent Sn in r²SCAN+rVV10 is often half the real one."], "structure": {"cell": {"a": 12.568, "b": 3.725, "c": 8.279, "beta": 125.89}, "sites": [["Cd", "2a", 0, 0, 0], ["Sn", "4i", 0.1822, 0, 0.784], ["O", "4i", 0.2011, 0, 0.0604], ["Br", "4i", 0.4179, 0, 0.7029]], "relaxed_in": "r²SCAN+rVV10", "before_relaxation": {"source": "a calculated one, made by putting other elements into a structure from the Materials Project or the Crystallography Open Database and relaxing it with the learned potential PET-OMat", "space_group": "C2/m", "cell": {"a": 12.827, "b": 3.809, "c": 8.35, "beta": 121.81}, "sites": [["Cd", "2a", 0, 0, 0], ["Sn", "4i", 0.1952, 0, 0.7944], ["O", "4i", 0.1974, 0, 0.0586], ["Br", "4i", 0.432, 0, 0.7147]]}}, "values": {"formation_energy_eV_per_atom": -1.224, "energy_above_hull_meV_per_atom": 62, "cohesive_energy_eV_per_atom": 3.64, "band_gap_eV": 2.29, "gap_is_direct": false, "least_direct_gap_eV": 2.38, "density_g_per_cm3": 5.73, "volume_Å3_per_atom": 22.43, "magnetic_order": "none", "formation_energy_with_spin_orbit_eV_per_atom": -1.215, "band_gap_with_spin_orbit_eV": 2.27, "least_direct_gap_with_spin_orbit_eV": 2.37, "dimensions_of_bonding": 2, "is_polar": false, "nearest_neighbours_Å": {"Sn–O": 2.16, "Cd–O": 2.27, "Cd–Br": 2.76}, "neighbours": {"Cd": "2 O at 2.27 Å (180° apart) and 4 Br at 2.76 Å [CdO₂Br₄ octahedron, angles 85 to 95°]", "Sn": "3 O (1 at 2.16 and 2 at 2.25 Å) and 1 Br at 3.40 Å [SnO₃Br, all to one side, with angles of 76, 112 and 130°; 2 more Br at 3.51 Å]", "O": "3 Sn (1 at 2.16 and 2 at 2.25 Å) and 1 Cd at 2.27 Å", "Br": "2 Cd at 2.76 Å (85° apart) and 1 Sn at 3.40 Å"}, "shortest_distances_of_other_pairs_Å": {"Sn–Sn": 3.47, "Cd–Sn": 3.64, "Cd–Cd": 3.73}, "lowest_mixture_of_other_formulas": [{"formula": "CdBr2", "space_group": "P6_3mc", "share_of_atoms": 0.429, "formation_energy_eV_per_atom": -1.048, "structure_is_from": "the Materials Project"}, {"formula": "SnO2", "space_group": "P4_2/mnm", "share_of_atoms": 0.429, "formation_energy_eV_per_atom": -1.953, "structure_is_from": "the Materials Project"}, {"formula": "Sn", "share_of_atoms": 0.143}], "energy_above_that_mixture_meV_per_atom": 62}, "notes_on_the_results": {"notes": ["Through its 2 O and 4 Br, Cd shares edges with 2 Cd and 4 Sn, and corners with 2 Sn. Through its 3 O and 1 Br, Sn shares edges with 2 Cd and 2 Sn, and corners with 1 Cd and 2 Sn (Sn–O–Sn 112°).", "The strongest bonds, judged by their lengths, form layers, and the shortest contact between those is Sn–Br at 3.92 Å.", "The formation energy is relative to hcp Cd, grey Sn, O₂ molecules and solid Br₂.", "No moments survive from a start with parallel spins.", "The band gap is indirect, from a point near k = (0.9, 0.19, −0.3) to a point near k = (0.92, 0, −0.57). The least direct gap lies at a point near k = (1.02, 0, −0.43). Here k is in the reciprocal axes of the conventional cell."]}, "run_times": {"relaxation_and_ground_state": ["The learned potential PET-MAD, first guess at the structure, which DFT may not use (7 atoms): 11 s on 4 vCPUs (Intel Xeon).", "r²SCAN+rVV10 single point, 2 runs (7 atoms): 4 s (48 k-points) and 20 s (60 k-points, spin-polarised) on 4 vCPUs (Intel Xeon).", "r²SCAN+rVV10 relaxation, 2 runs (7 atoms): 16 s (60 k-points, 8 steps) and 18 s (240 k-points, 3 steps) on 4 vCPUs.", "r²SCAN+rVV10 single point with band energies, 3 runs (7 atoms, 60 k-points): from 11 s (bands at 60 k-points) to 23 s (bands at 139 k-points) on 4 vCPUs (Intel Xeon Platinum 8488C), summing to 46 s.", "r²SCAN+rVV10+SOC single point with band energies (7 atoms, 48 k-points, bands at 14 k-points): 10 s on 4 vCPUs (Intel Xeon 6975P-C).", "Together these used 8.3 vCPU-minutes."]}}